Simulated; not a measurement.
{"formula": "Mg3ZnTe4", "space_group": "P-43m", "property": "vacancy", "of": {"defect": "Mg vacancy", "charge": 0}, "method": {"name": "r²SCAN+rVV10 supercell, relaxed in a fixed cell", "program": "dft", "known_error": "In 25 pure metals the vacancy's energy was 0.3 eV from the measured one on average and up to 1.1 eV off, and five vacancies other than O's in compounds with a gap were 0.2 to 1.1 eV too low; no alloy or metallic compound was checked, and of magnetic compounds only two oxides, whose O vacancies were 0.3 and 0.9 eV too high."}, "notes": ["It is in a supercell of 64 atoms that repeats every 12.7 Å.", "In the compound the chemical potential of Mg is at most its element's, and wherever it is lower, the vacancy costs less by as much.", "Only the neutral defect was calculated, though in a crystal with a gap a charged one may cost less.", "The values leave out spin–orbit coupling.", "The remaining notes are on the crystal's structure and ground state.", "The gap in r²SCAN+rVV10 is typically 20 to 30% too narrow, by our tests.", "With spin–orbit coupling a gap in r²SCAN+rVV10 is usually too narrow, so it needn't be nearer the real one than the gap without."], "caution": "Some of these results are doubtful; see the notes after them.", "structure": {"cell": {"a": 6.352}, "sites": [["Mg", "3c", 0, 0.5, 0.5], ["Zn", "1a", 0, 0, 0], ["Te", "4e", 0.2421, 0.2421, 0.2421]], "relaxed_in": "r²SCAN+rVV10", "starting_structure": "a calculated one from the Alexandria database"}, "values": {"formation_energy_with_its_atom_put_in_its_element_eV": 4.18, "element_as": "hcp Mg (space group P6_3/mmc)", "change_of_net_moment_muB": 0.0}, "ground_state": {"method": "r²SCAN+rVV10", "program": "dft", "energy_above_hull_meV_per_atom": 15, "magnetic_order": "none"}, "notes_on_the_results": {"notes": ["With no atom moved, it would take 4.55 eV in a run without spin, and perhaps far less with spin.", "Relaxing moves the nearest atoms: 4 Te by 0.16 to 0.66 Å inwards. The only distance that shortens by 0.4 Å or more, to under 3.6 Å, is Te–Te, from 4.63 to 2.81 Å. Further out, 2 Zn move by 0.6 Å.", "The crystal's gap in r²SCAN+rVV10 is 2.41 eV, and the vacancy leaves 2.0 empty states in it, about 1.8 eV above the valence band. Its filled levels lie up to about 0.3 eV above the valence band.", "A learned potential (PET-OMat) gave DFT its first guess, and found no other low minimum by pushing the atoms around this vacancy. Two further starting structures for DFT had a new bond between two of the vacancy's anions. One of those gave the lowest form. Also relaxed: the same site from its first guess, 0.11 eV higher (its largest move is Te's 0.20 Å); the same site from a starting structure with bonded anions, 0.30 eV higher (its largest move is Te's 0.83 Å, its shortest new contact is Te–Te at 2.85 Å and its highest filled level lies about 0.3 eV above the valence band)."]}, "run_times": {"this_property": ["The learned potential PET-OMat, relaxations of a supercell with a vacancy (63 atoms, 1 defect position): 31 s on 16 vCPUs (Intel Xeon).", "r²SCAN+rVV10 relaxation in a fixed cell, 5 runs (4 k-points): from 28 s (63 atoms, 4 steps) to 46 s (63 atoms, spin-polarised, 4 steps) on 16 vCPUs (AMD EPYC), summing to 2.9 min.", "r²SCAN+rVV10 single point, 12 runs (63 atoms): from 15 s (4 k-points) to 92 s (3×3×3 k-mesh, spin-polarised) on 16 vCPUs (AMD EPYC), summing to 8.2 min.", "r²SCAN+rVV10 single point, 2 runs (8 atoms): 5 s (32 k-points) and 12 s (6×6×6 k-mesh) on 4 vCPUs.", "Together these used 3.1 vCPU-hours.", "Its runs, timed or not, include those on the perfect crystal, but not any shared ones behind its element's energy."]}}